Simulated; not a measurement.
{"material": "Er₅Ga₃ on 6H-SiC(0001)", "family": "contacts to silicon carbide", "design": {"semiconductor": "6H-SiC", "face": "(0001)", "contact": "Er5Ga3"}, "name": "Er₅Ga₃ on 6H-SiC(0001)", "semiconductor": "6H-SiC", "semiconductor_face": "(0001)", "contact": "Er5Ga3", "contact_structure": "relaxed from COD 1525047", "contact_space_group": "P6_3/mcm", "spin": "none, so any magnetic order is left out", "terminating_element": null, "segregated_element": null, "method": "Periodic cells of alternating semiconductor and contact, each with two interfaces and its own orientation of the contact, which takes the strain. The learned potential PET-MAD chose each cell's endings and arrangement. Our DFT code then relaxed all but the semiconductor's middle in r²SCAN (PAW, 480 eV). A barrier joins r²SCAN's Fermi level to the bulk's HSE06 band edges through the electrostatic potential in that middle, with spin–orbit coupling in the valence edge. It is the named face's, and the interface energy is the mean of that face's and the opposite one's. The interface energy is against the bulk semiconductor and the strained contact, whose strain energy is the learned potential's, at the chemical potentials given, which are in the middle of any range that is left free, and against the pure element for any added atoms. That with no reservoir has each cell at the potentials that favour it least, of those that the two crystals allow. A relaxation has settled once its forces are under 0.12 eV/Å and the next step promises under 0.03 eV, or once they are under 0.35 eV/Å and two steps have gained under 0.03 eV.", "check_against_measurements": {"summary": "This method failed its comparison with measurements on such contacts. Against 8 published barriers of cleanly laid or reacted contacts on bare 6H-SiC, it was 0.39 eV off (root mean square), and 0.18 eV too high on average. Seven more, on oxygen-covered 3C-SiC, were 0.71 eV too low. Over all 15, the difference between two contacts was 0.51 eV off, which is worse than the 0.41 eV of predicting none, and had the right sign in only 12 of 23 pairs that differ by 0.2 eV or more. Most compounds, and interface energies, are unchecked. The calculated gaps are 0.11 to 0.14 eV under the measured ones in Hara's thesis (Kyoto University). So these values are this method's, and aren't known to be a real contact's.", "properties": {}}, "known_limit": "Where our DFT code holds a lanthanide's 4f shell in the core, it uses pslibrary's PAW files with an added f projector. That projector was set by agreement with VASP, so a repeat in VASP isn't wholly independent.", "notes": ["with one cell, the barrier is that of the arrangement found, and another search could give a different one", "on this polar face the barrier is rough, as the potential's slope in the semiconductor's middle is followed in a straight line to the face", "the 4f electrons of Er are held in the core, as for a trivalent atom", "every interface is clean and at 0 K; the search lets the outer 3 to 4 Å of each crystal mix, which for a reactive metal can take up most or all of the contact, as that may be only 11 Å thick", "the search is short and can miss the lowest arrangement, and the barriers have no image lowering or band bending", "the k-mesh is shifted to leave out the zone's centre, so states at a band's very edge aren't sampled; a negative barrier means that the Fermi level lies in the band, and its size is rough", "VASP supplied the band edges' small steps from the k-mesh to the true extrema, and the spin–orbit shift", "the learned potential was given Y in place of Er", "the search could add or remove outer atoms, so the element that meets the contact needn't be the one that usually ends this face"], "caution": "Some of these results are doubtful; see the notes after them.", "electron_barrier_eV": 0.66, "hole_barrier_eV": 2.24, "hse06_band_gap_eV": 2.91, "interface_energy_J_per_m2": 1.08, "interface_energy_with_no_reservoir_J_per_m2": 1.42, "values_are": "means over the cells", "cells_without_a_result": 0, "barrier_standard_error_eV": 0.27, "barrier_standard_error_is": "from the 0.27 eV by which such a contact's cells usually scatter", "chemical_potentials_against_the_elements_eV": {"Si": -0.36, "C": -0.36, "Er": -0.46, "Ga": -0.77}, "cells": [{"contact_face": "(0001)", "contact_strains_percent": [-4.0, -4.0], "area_angstrom2": 57.4, "formula": "C63Er22Ga11Si65", "electron_barrier_eV": 0.66, "hole_barrier_eV": 2.24, "interface_energy_J_per_m2": 1.08, "rough_electron_barrier_at_the_opposite_face_eV": 1.71, "k_mesh": [4, 4, 1], "largest_force_eV_per_angstrom": 0.119, "relaxation_settled": true, "thickest_mixed_layer_angstrom": 1.1, "contact_atoms": 33, "contact_atoms_over_3.6_angstrom_from_the_semiconductors": 17, "structure_from_the_learned_potential": {"lattice_angstrom": [[-1.538, 7.993, 0.0], [-6.153, -5.329, 0.0], [1.289, 2.671, 37.629]], "species": ["Er", "Er", "Ga", "Ga", "Si", "Er", "Er", "Er", "Er", "C", "C", "C", "C", "C", "C", "C", "Si", "Si", "Si", "Si", "Si", "Si", "Si", "C", "C", "C", "C", "C", "C", "C", "Si", "Si", "Si", "Si", "Si", "Si", "Si", "C", "C", "C", "C", "C", "C", "C", "Si", "Si", "Si", "Si", "Si", "Si", "Si", "C", "C", "C", "C", "C", "C", "C", "Si", "Si", "Si", "Si", "Si", "Si", "Si", "C", "C", "C", "C", "C", "C", "C", "Si", "Si", "Si", "Si", "Si", "Si", "Si", "C", "C", "C", "C", "C", "C", "C", "Si", "Si", "Si", "Si", "Si", "Si", "Si", "C", "C", "C", "C", "C", "C", "C", "Si", "Si", "Si", "Si", "Si", "Si", "Si", "C", "C", "C", "C", "C", "C", "C", "Si", "Si", "Si", "Si", "Si", "Si", "Si", "C", "C", "C", "C", "C", "C", "C", "Si", "Si", "Si", "Si", "Si", "Si", "Si", "Ga", "Si", "Er", "Er", "Ga", "Er", "Er", "Er", "Er", "Ga", "Er", "Ga", "Er", "Ga", "Er", "Er", "Ga", "Er", "Ga", "Er", "Er", "Ga", "Er", "Er", "Ga", "Er"], "cartesian_positions_angstrom": [[-3.866, 4.344, -15.317], [-4.678, -0.925, -15.257], [-3.313, 1.588, -14.52], [-7.344, -0.048, -14.464], [-4.001, -2.71, -13.201], [-0.736, 2.607, -12.522], [-5.815, 2.373, -12.556], [-3.263, -0.004, -12.064], [-2.893, 5.281, -12.045], [-1.572, 0.914, -10.477], [-4.646, 0.906, -10.432], [-3.053, 3.584, -10.43], [-3.042, -1.756, -10.394], [-6.174, 3.498, -10.392], [-6.163, -1.822, -10.388], [-1.528, 6.22, -10.364], [-4.66, 4.432, -9.824], [-4.662, -0.929, -9.787], [-6.15, -3.601, -9.787], [-3.091, 1.838, -9.795], [-6.172, 1.751, -9.729], [-1.507, -0.847, -9.747], [-1.484, 4.419, -9.736], [-4.614, 4.441, -7.896], [-4.617, -0.888, -7.879], [-3.08, 1.78, -7.887], [-6.161, -3.566, -7.869], [-1.536, -0.874, -7.855], [-6.15, 1.769, -7.836], [-1.54, 4.438, -7.846], [-4.617, -2.671, -7.256], [-3.083, 0.006, -7.252], [-3.084, 5.331, -7.252], [-4.613, 2.671, -7.245], [-1.539, 2.657, -7.242], [-6.152, -0.006, -7.226], [-7.688, 2.664, -7.224], [-4.617, -2.666, -5.352], [-6.153, -0.004, -5.335], [-3.081, 0.002, -5.35], [-4.614, 2.667, -5.345], [0.0, -0.0, -5.333], [-1.54, 2.661, -5.343], [-3.08, 5.33, -5.348], [-6.154, -3.552, -4.722], [-1.542, 4.439, -4.724], [-4.614, -0.891, -4.723], [-6.151, 1.776, -4.721], [-1.541, -0.888, -4.724], [-3.078, 1.776, -4.723], [-4.616, 4.442, -4.725], [-6.153, -3.553, -2.831], [-1.538, 4.441, -2.831], [-4.615, -0.888, -2.831], [-6.153, 1.776, -2.831], [-1.538, -0.888, -2.831], [-3.077, 1.776, -2.831], [-4.615, 4.441, -2.831], [-1.538, 0.888, -2.204], [-3.077, 3.553, -2.204], [-6.153, -1.776, -2.204], [-1.538, 6.217, -2.204], [-3.077, -1.776, -2.204], [-4.615, 0.888, -2.204], [-6.153, 3.553, -2.204], [-1.538, 0.888, -0.317], [-3.077, 3.553, -0.317], [-6.153, -1.776, -0.317], [-1.538, 6.217, -0.317], [-3.077, -1.776, -0.317], [-4.615, 0.888, -0.317], [-6.153, 3.553, -0.317], [-4.615, -2.664, 0.314], [-6.153, 0.0, 0.314], [-3.077, 0.0, 0.314], [-4.615, 2.664, 0.314], [0.0, 0.0, 0.314], [-1.538, 2.664, 0.314], [-3.077, 5.329, 0.314], [-4.615, -2.664, 2.206], [-6.153, 0.0, 2.206], [-3.077, 0.0, 2.206], [-4.615, 2.664, 2.206], [0.0, 0.0, 2.206], [-1.538, 2.664, 2.206], [-3.077, 5.329, 2.206], [-1.538, 0.888, 2.831], [-3.077, 3.553, 2.831], [-6.153, -1.776, 2.831], [-1.538, 6.217, 2.831], [-3.077, -1.776, 2.831], [-4.615, 0.888, 2.831], [-6.153, 3.553, 2.831], [-1.538, 0.887, 4.726], [-3.073, 3.547, 4.722], [-6.15, -1.776, 4.729], [-1.542, 6.215, 4.727], [-3.073, -1.77, 4.723], [-4.616, 0.893, 4.728], [-6.159, 3.556, 4.721], [-6.159, -3.553, 5.35], [-1.538, 4.437, 5.345], [-4.61, -0.882, 5.346], [-6.161, 1.779, 5.34], [-1.537, -0.883, 5.356], [-3.071, 1.77, 5.35], [-4.614, 4.442, 5.321], [-4.614, 4.441, 7.194], [-6.164, 1.779, 7.238], [-1.541, 4.44, 7.246], [-4.608, -0.878, 7.248], [-3.068, 1.765, 7.261], [-6.163, -3.55, 7.261], [-1.531, -0.882, 7.273], [-4.616, 2.672, 7.81], [-3.092, 5.319, 7.845], [-4.602, -2.668, 7.824], [-6.157, 0.003, 7.856], [-1.546, 2.677, 7.886], [-7.682, 2.675, 7.894], [-3.072, -0.011, 7.899], [-4.61, 2.674, 9.672], [-3.12, 5.311, 9.732], [-4.596, -2.679, 9.695], [-6.164, 0.001, 9.768], [-1.564, 2.7, 9.843], [-7.659, 2.684, 9.863], [-3.067, -0.036, 9.875], [-6.078, 1.761, 10.374], [-1.579, 4.524, 10.406], [-3.121, 1.775, 10.376], [-4.64, 4.41, 10.441], [-1.476, -0.956, 10.425], [-6.135, -3.468, 10.398], [-4.661, -0.94, 10.386], [-4.558, 2.235, 12.398], [-2.444, 5.752, 12.668], [-5.841, -5.059, 12.78], [-1.81, 2.883, 12.818], [-5.104, -2.266, 12.485], [-2.995, -0.268, 12.79], [-4.593, 4.533, 14.16], [-6.036, 0.178, 14.115], [-6.125, -2.984, 15.992], [-3.918, -1.076, 15.82], [-1.1, -0.916, 15.931], [-2.074, 4.213, 15.701], [-3.358, 1.7, 16.089], [-6.122, 2.627, 15.872], [-6.097, 0.082, 17.608], [-4.521, 4.62, 17.617], [-4.502, 2.09, 19.347], [-5.723, -4.956, 19.123], [-2.384, 5.849, 19.367], [-1.829, 2.979, 19.278], [-2.975, -0.282, 19.244], [-5.172, -2.195, 19.426], [-4.548, 4.516, 21.134], [-6.088, 0.174, 21.127], [-3.947, -1.151, 22.693], [-6.11, -3.034, 22.448]]}, "structure_relaxed_in_r2scan": {"lattice_angstrom": [[-1.538, 7.993, 0.0], [-6.153, -5.329, 0.0], [1.469, 2.725, 37.228]], "species": ["Er", "Er", "Ga", "Ga", "Si", "Er", "Er", "Er", "Er", "C", "C", "C", "C", "C", "C", "C", "Si", "Si", "Si", "Si", "Si", "Si", "Si", "C", "C", "C", "C", "C", "C", "C", "Si", "Si", "Si", "Si", "Si", "Si", "Si", "C", "C", "C", "C", "C", "C", "C", "Si", "Si", "Si", "Si", "Si", "Si", "Si", "C", "C", "C", "C", "C", "C", "C", "Si", "Si", "Si", "Si", "Si", "Si", "Si", "C", "C", "C", "C", "C", "C", "C", "Si", "Si", "Si", "Si", "Si", "Si", "Si", "C", "C", "C", "C", "C", "C", "C", "Si", "Si", "Si", "Si", "Si", "Si", "Si", "C", "C", "C", "C", "C", "C", "C", "Si", "Si", "Si", "Si", "Si", "Si", "Si", "C", "C", "C", "C", "C", "C", "C", "Si", "Si", "Si", "Si", "Si", "Si", "Si", "C", "C", "C", "C", "C", "C", "C", "Si", "Si", "Si", "Si", "Si", "Si", "Si", "Ga", "Si", "Er", "Er", "Ga", "Er", "Er", "Er", "Er", "Ga", "Er", "Ga", "Er", "Ga", "Er", "Er", "Ga", "Er", "Ga", "Er", "Er", "Ga", "Er", "Er", "Ga", "Er"], "cartesian_positions_angstrom": [[-4.018, 4.282, -15.158], [-4.788, -0.986, -15.033], [-3.465, 1.533, -14.491], [-7.476, -0.099, -14.428], [-4.091, -2.783, -13.108], [-0.794, 2.598, -12.407], [-5.984, 2.226, -12.469], [-3.269, -0.015, -12.004], [-2.981, 5.25, -11.984], [-1.564, 0.914, -10.494], [-4.652, 0.91, -10.434], [-3.039, 3.574, -10.416], [-3.044, -1.764, -10.403], [-6.18, 3.499, -10.382], [-6.166, -1.822, -10.363], [-1.512, 6.225, -10.406], [-4.663, 4.414, -9.805], [-4.672, -0.93, -9.777], [-6.144, -3.595, -9.764], [-3.089, 1.832, -9.794], [-6.175, 1.756, -9.705], [-1.489, -0.845, -9.763], [-1.48, 4.426, -9.735], [-4.614, 4.441, -7.89], [-4.612, -0.887, -7.878], [-3.078, 1.779, -7.886], [-6.162, -3.565, -7.861], [-1.533, -0.874, -7.868], [-6.149, 1.768, -7.829], [-1.536, 4.448, -7.846], [-4.616, -2.669, -7.254], [-3.078, 0.005, -7.253], [-3.08, 5.333, -7.252], [-4.61, 2.668, -7.243], [-1.54, 2.662, -7.243], [-6.148, -0.006, -7.223], [-7.689, 2.664, -7.223], [-4.614, -2.666, -5.35], [-6.149, -0.003, -5.332], [-3.077, 0.002, -5.349], [-4.611, 2.667, -5.344], [0.001, -0.001, -5.332], [-1.54, 2.663, -5.343], [-3.079, 5.332, -5.348], [-6.153, -3.552, -4.724], [-1.54, 4.44, -4.724], [-4.612, -0.89, -4.723], [-6.15, 1.776, -4.721], [-1.54, -0.888, -4.723], [-3.076, 1.776, -4.724], [-4.615, 4.442, -4.725], [-6.153, -3.553, -2.831], [-1.538, 4.441, -2.831], [-4.615, -0.888, -2.831], [-6.153, 1.776, -2.831], [-1.538, -0.888, -2.831], [-3.077, 1.776, -2.831], [-4.615, 4.441, -2.831], [-1.538, 0.888, -2.204], [-3.077, 3.553, -2.204], [-6.153, -1.776, -2.204], [-1.538, 6.217, -2.204], [-3.077, -1.776, -2.204], [-4.615, 0.888, -2.204], [-6.153, 3.553, -2.204], [-1.538, 0.888, -0.317], [-3.077, 3.553, -0.317], [-6.153, -1.776, -0.317], [-1.538, 6.217, -0.317], [-3.077, -1.776, -0.317], [-4.615, 0.888, -0.317], [-6.153, 3.553, -0.317], [-4.615, -2.664, 0.314], [-6.153, 0.0, 0.314], [-3.077, 0.0, 0.314], [-4.615, 2.664, 0.314], [0.0, 0.0, 0.314], [-1.538, 2.664, 0.314], [-3.077, 5.329, 0.314], [-4.615, -2.664, 2.206], [-6.153, 0.0, 2.206], [-3.077, 0.0, 2.206], [-4.615, 2.664, 2.206], [0.0, 0.0, 2.206], [-1.538, 2.664, 2.206], [-3.077, 5.329, 2.206], [-1.538, 0.888, 2.831], [-3.077, 3.553, 2.831], [-6.153, -1.776, 2.831], [-1.538, 6.217, 2.831], [-3.077, -1.776, 2.831], [-4.615, 0.888, 2.831], [-6.153, 3.553, 2.831], [-1.537, 0.886, 4.723], [-3.075, 3.548, 4.722], [-6.154, -1.776, 4.729], [-1.543, 6.217, 4.725], [-3.073, -1.77, 4.724], [-4.616, 0.89, 4.724], [-6.156, 3.555, 4.723], [-6.158, -3.554, 5.35], [-1.541, 4.44, 5.347], [-4.613, -0.885, 5.344], [-6.16, 1.777, 5.34], [-1.536, -0.885, 5.359], [-3.072, 1.769, 5.344], [-4.612, 4.444, 5.331], [-4.61, 4.444, 7.207], [-6.16, 1.777, 7.229], [-1.547, 4.444, 7.242], [-4.612, -0.886, 7.238], [-3.069, 1.764, 7.242], [-6.163, -3.553, 7.252], [-1.531, -0.884, 7.274], [-4.611, 2.67, 7.815], [-3.09, 5.326, 7.882], [-4.608, -2.672, 7.838], [-6.156, -0.002, 7.856], [-1.549, 2.677, 7.876], [-7.676, 2.67, 7.895], [-3.079, -0.011, 7.894], [-4.594, 2.676, 9.669], [-3.107, 5.331, 9.789], [-4.607, -2.687, 9.706], [-6.151, -0.005, 9.752], [-1.566, 2.702, 9.797], [-7.645, 2.678, 9.843], [-3.078, -0.027, 9.836], [-6.055, 1.754, 10.355], [-1.552, 4.514, 10.43], [-3.104, 1.771, 10.388], [-4.644, 4.406, 10.465], [-1.488, -0.9, 10.448], [-6.167, -3.474, 10.4], [-4.656, -0.947, 10.399], [-4.582, 2.175, 12.453], [-2.422, 5.656, 13.072], [-5.901, -5.103, 12.661], [-1.767, 2.88, 12.766], [-5.078, -2.175, 12.586], [-2.964, -0.263, 12.749], [-4.697, 4.442, 14.145], [-5.94, 0.274, 14.205], [-6.11, -2.984, 15.839], [-3.928, -1.103, 15.759], [-1.074, -0.875, 15.789], [-2.09, 4.287, 15.507], [-3.283, 1.685, 15.983], [-6.018, 2.615, 16.031], [-6.154, 0.012, 17.496], [-4.438, 4.688, 17.481], [-4.58, 2.104, 18.986], [-5.773, -4.914, 18.972], [-2.365, 5.818, 19.204], [-1.833, 2.963, 19.171], [-2.957, -0.268, 19.091], [-5.125, -2.148, 19.235], [-4.532, 4.461, 20.884], [-6.038, 0.243, 20.904], [-3.923, -1.175, 22.386], [-6.086, -3.039, 22.135]]}}], "notes_on_the_results": {"notes": ["the search could add or remove atoms at the chemical potentials given, as if from a reservoir, and the interface energy includes what that gained; had the two crystals been their only source, with pure elements left over, the same cells would give 1.42 J/m², or less if those elements reacted in turn", "the learned potential has this contact's own cell up to 4% from r²SCAN's, so its choice of cells, and the strain energy that the interface energy rests on, are less sure"]}, "run_times": ["structure search with the learned potential PET-MAD (161 atoms): 1,345 s on 16 vCPUs (AMD EPYC).", "r²SCAN relaxation in our DFT code (161 atoms): 175 s on 16 vCPUs (Intel Xeon).", "r²SCAN single point in our DFT code (161 atoms): 418 s on 16 vCPUs (AMD EPYC)."]}